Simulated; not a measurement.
{"formula": "CeIn3", "space_group": "Pm-3m", "property": "relaxed structure and ground state", "method": {"name": "r²SCAN", "program": "dft", "in_general": "The crystal is relaxed with density functional theory in a plane-wave PAW code, using r²SCAN, a meta-GGA functional, with spin. DFT starts from a learned potential's guess (PET-MAD or PET-OMat) where that lies near the starting structure, and from the starting structure too where the guess goes far. A few collinear magnetic orders are tried wherever a moment survives, and the relaxation keeps the starting symmetry unless such an order lowers it. All this is at 0 K, for perfectly ordered crystals, without zero-point energy, spin–orbit coupling, a Hubbard U or long-range dispersion forces."}, "notes": ["r²SCAN leaves the 4f electron of trivalent Ce at the Fermi level, which can make an insulator a metal. A partly filled 4f shell has several states in r²SCAN, and a calculation can end in one that is up to 0.1 eV per atom above the lowest."], "caution": "Some of these results are doubtful; see the notes after them.", "values": {"volume_Å3_per_atom": 25.9, "density_g_per_cm3": 7.77, "formation_energy_eV_per_atom": -0.538, "cohesive_energy_eV_per_atom": 3.33, "band_gap_eV": 0.0, "magnetic_order": "antiferromagnetic", "net_spin_moment_μB_per_formula_unit": 0.0, "largest_atomic_spin_moment_μB": 0.96}, "structure": {"cell": {"a": 4.697}, "sites": [["Ce", "1a", 0, 0, 0], ["In", "3c", 0, 0.5, 0.5]], "relaxed_in": "r²SCAN", "starting_structure": "a measured one from the Crystallography Open Database", "before_relaxation": {"space_group": "Pm-3m", "cell": {"a": 4.691}, "sites": [["Ce", "1a", 0, 0, 0], ["In", "3c", 0, 0.5, 0.5]]}}, "measured": ["Measured at an unlisted temperature: a = 4.691 Å (Moshopoulou et al., Acta Crystallographica B, 2006; COD 2100455). The relaxed volume is 0.4% larger."], "notes_on_the_results": {"notes": ["Relaxed CeIn₃: space group Pm-3m, 4 atoms in the primitive cell, 25.90 Å³ per atom, 7.77 g/cm³", "Neighbours: Ce has 12 In at 3.32 Å [cuboctahedron]. In has 4 Ce at 3.32 Å and 8 In at 3.32 Å [cuboctahedron].", "Formation energy: −0.538 eV per atom, from fcc Ce (space group Fm-3m) and tetragonal In (space group I4/mmm).", "Magnetism: antiferromagnetic, with no net moment. Spins are opposed in 2/3 of the Ce–Ce pairs at 4.70 Å and in 2/3 at 6.64 Å. The spins form alternating (110) layers, 3.3 Å apart. The moments within atomic spheres, whose radii are about 0.4 of each atom's shortest bond and so grow with it, are Ce ±0.96 μB.", "This is the lowest state found from five collinear starts. On the structure to which parallel spins first relaxed, rougher runs with fewer k-points give the states these energies in meV per Ce, by the share of Ce–Ce pairs that are opposed: this order (2/3 at 4.69 Å), −46; 1/3 at 4.69 Å, −36; all at 4.69 Å, −1.3; parallel, 0. With each relaxed and with the full k-points, this state lies 9.7 meV per Ce below parallel spins. The list leaves out the state without moments, which lies at +111.", "Parallel spins gain 32 meV per Ce by a distortion that changes the crystal's symmetry, to which an opposed order led, and the comparison allows for that. Much of that gain may come from another filling of the f orbitals, and not from the atoms' moves.", "This order strains the crystal by up to 0.3%, which is averaged out in the structure above.", "The list is from before parallel spins gained 32 meV per Ce, so its differences hold much of that gain, and aren't couplings of the spins.", "Band gap (r²SCAN): none, so it is a metal. The density of states at the Fermi level, averaged over about 0.1 eV, is 1.43 per eV per atom."]}, "run_times": {"this_calculation": ["r²SCAN single point, 10 runs: from 5 s (4 atoms, 500 k-points, light settings) to 99 s (8 atoms, 432 k-points, spin-polarised) on 4 vCPUs (AMD EPYC), summing to 6.0 min.", "r²SCAN relaxation (4 atoms, 500 k-points, spin-polarised, 5 steps): 42 s on 4 vCPUs (AMD EPYC).", "r²SCAN relaxation, 2 runs (spin-polarised, 4 steps): 28 s (8 atoms, 432 k-points) and 32 s (4 atoms, 2,048 k-points) on 16 vCPUs (AMD EPYC).", "r²SCAN single point with band energies (8 atoms, 432 k-points, bands at 128 k-points, spin-polarised): 27 s on 16 vCPUs (AMD EPYC).", "Together these used 50 vCPU-minutes."]}}